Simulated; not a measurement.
{"formula": "LaRuH5", "space_group": "Immm", "property": "band gap", "method": {"name": "HSE06, without phonons or spin–orbit coupling, but for the values that name the coupling", "program": "dft", "known_error": "In our tests on 13 compounds of Ru, Rh or Os without moments, to which it gave under 2.3 eV, HSE06's gap was always wider than the measured one, by 0.35 eV on average."}, "notes": ["Coordinates of k are in the reciprocal axes of the conventional cell."], "values": {"band_gap_eV": 1.55, "gap_type": "indirect", "valence_top_at": "Γ", "conduction_bottom_at": "zone-boundary point k = (0.5, 0.5, 0)", "least_direct_gap_eV": 2.13, "least_direct_gap_at": "zone-boundary point k = (0.5, 0.5, 0.5)", "band_gap_with_spin_orbit_eV": 1.55}, "structure": {"cell": {"a": 3.709, "b": 5.182, "c": 6.998}, "sites": [["La", "2a", 0, 0, 0], ["Ru", "2c", 0.5, 0.5, 0], ["H", "2d", 0.5, 0, 0.5], ["H", "8l", 0, 0.24, 0.3368]], "relaxed_in": "r²SCAN", "starting_structure": "a calculated one from the Alexandria database"}, "ground_state": {"method": "r²SCAN", "program": "dft", "energy_above_hull_meV_per_atom": 44, "band_gap_eV": 0.54, "magnetic_order": "none"}, "notes_on_the_results": {"notes": ["Spin–orbit coupling doesn't change the gap in r²SCAN on this structure, and so is taken not to change HSE06's.", "The remaining notes are on the crystal's structure and ground state.", "The crystal lies 44 meV per atom above another structure of this formula, one built by analogy with a form of LaMgH₅, in space group P2_1/m."]}, "run_times": {"this_property": ["HSE06 single point with band energies (7 atoms, 288 k-points, bands at 2 k-points): 12 s on 16 vCPUs (Intel Xeon).", "r²SCAN+SOC single point with band energies (7 atoms, 240 k-points, with a search for the band edges over many further k-points): 7 s on 16 vCPUs (Intel Xeon).", "Together these used 5.1 vCPU-minutes.", "Of these, the runs added for a study of the band edges with spin–orbit coupling (methods run: r²SCAN+SOC) used 1.9 vCPU-minutes.", "A calculation may also rest on runs that weren't added for it."]}}